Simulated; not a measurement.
{"formula": "Rb2OsCl5F", "space_group": "I4mm", "property": "band gap", "method": {"name": "HSE06, without phonons or spin–orbit coupling", "program": "dft", "known_error": "In our one test on a magnet of a 4d or 5d metal HSE06's gap was about 2 eV wider than the measured one, and in 44 magnetic insulators of 3d metals it missed by 0.7 eV on average."}, "notes": ["Whether the gap is direct is judged in the zone of the magnetic cell, which is twice as large as the crystal's primitive cell and folds its bands.", "Spin–orbit coupling, which is left out, may change this gap.", "The remaining notes are on the crystal's structure and ground state.", "The magnetic orders were compared without spin–orbit coupling, which is strong on Os, and can change which is lowest.", "r²SCAN+rVV10 can choose the wrong magnetic order, or give one to a crystal that really has none."], "caution": "The crystal's structure or ground state is in some doubt; see the notes after the results.", "structure": {"cell": {"a": 7.049, "c": 9.303}, "sites": [["Rb", "4b", 0, 0.5, 0], ["Os", "2a", 0, 0, 0.246], ["Cl", "2a", 0, 0, 0.0001], ["Cl", "8c", 0.2363, 0.2363, 0.2504], ["F", "2a", 0, 0, 0.4521]], "relaxed_in": "r²SCAN+rVV10", "starting_structure": "a calculated one from the Alexandria database"}, "values": {"band_gap_eV": 1.84, "gap_type": "indirect", "least_direct_gap_eV": 1.88, "band_gap_with_spin_orbit_eV": null}, "ground_state": {"method": "r²SCAN+rVV10", "program": "dft", "energy_above_hull_meV_per_atom": 7, "band_gap_eV": 0.62, "band_gap_with_spin_orbit_eV": 0.37, "magnetic_order": "antiferromagnetic"}, "notes_on_the_results": {"notes": ["HSE06 with spin–orbit coupling isn't set up here for magnets. The change that the coupling makes in r²SCAN+rVV10 would leave a gap of 1.59 eV, but what it does to this partly filled shell there needn't hold in HSE06.", "The remaining notes are on the crystal's structure and ground state.", "By the formula's charges, its Os has four 5d electrons, and in an octahedron spin–orbit coupling usually leaves such an ion with no moment (J = 0). So the real crystal may well have no moments on Os, and no order of them. In our tests K₂OsBr₆ and Ba₂YIrO₆ kept their moments even with the coupling, though both are really non-magnetic (Warzanowski et al., doi:10.1103/PhysRevB.108.125120, 2023; and Hammerath et al., arXiv:1707.06027, 2017)."]}, "run_times": {"this_property": ["HSE06 single point with band energies (18 atoms, 3×3×3 k-mesh, bands at 5 k-points, spin-polarised): 29 s on 16 vCPUs (AMD EPYC)."]}}